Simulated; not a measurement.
{"formula": "Sc3RuAl2", "space_group": "P4/mmm", "property": "orbital make-up of the electronic states", "method": {"name": "r²SCAN, with Löwdin's projections of the states", "program": "our DFT code", "known_error": "In our tests on 61 crystals, our DFT code and VASP agreed within 0.05 eV on a centre and 1 point on a share nine times in ten, but another choice of orbitals often changes a share by 10 to 60% of itself, and typically moves a centre by 0.1 eV, or by 0.3 for an early metal's d and 0.7 for a metal's p."}, "notes": ["Our DFT code projects the states on free atoms' orbitals, made orthogonal by Löwdin's method, and our own script averages over energy, so counts and shares are approximate.", "A shell's centre is the mean energy of the middle 80% of its filled states, over all its element's atoms, and its marks are the means around their 10% and 90% points. Its count includes its share of the bonds, so a formally empty shell has one too.", "Energies are from the Fermi level, and states are counted down to −12 eV, or −17 for Sc 3d and Al 3p. A shell may have gaps between its marks, so its centre is a mean and needn't be a level. Weight in a distant band can pull a mark far out, and the centre too.", "Densities of states are of both spins, and are converged to about 5%, except beside narrow peaks and in dips. Those at the Fermi level are averaged over about 0.1 eV, so beside a steep edge they take in its tail.", "The rest of the states lies in shells that aren't named, such as most elements' outer s, or in no orbital, as between the atoms. Most metals' empty p shells aren't projected on, so their neighbours' counts and shares take in part of that weight.", "The d shell of Sc is wide enough to take in part of the neighbours' states, so its weight in the filled states and at the Fermi level can be too high."], "values": {"filled_shells": {"Sc 3d": {"electrons_per_atom": 1.9, "centre_eV": -1.83, "lower_mark_eV": -4.1, "upper_mark_eV": -0.3}, "Ru 4d": {"electrons_per_atom": 7.4, "centre_eV": -2.12, "lower_mark_eV": -3.2, "upper_mark_eV": -1.2}, "Al 3p": {"electrons_per_atom": 2.4, "centre_eV": -2.38, "lower_mark_eV": -5.4, "upper_mark_eV": -0.7}}, "states_at_the_fermi_level_per_eV_per_atom": 0.32, "mean_states_per_eV_per_atom_in_ranges_from_the_fermi_level": {"−1.5 to 0 eV": 0.68, "−0.3 to 0 eV": 0.45, "0 to 0.3 eV": 0.24, "0 to 1.5 eV": 0.62}, "shares_at_the_fermi_level_percent": {"Sc 3d": 66, "Al 3p": 18, "Ru 4d": 7, "the rest": 9}, "states_at_the_fermi_level_per_eV_per_atom_of_its_element": {"Sc 3d": 0.41, "Ru 4d": 0.13, "Al 3p": 0.17}}, "structure": {"cell": {"a": 3.31, "c": 10.011}, "sites": [["Sc", "1a", 0, 0, 0], ["Sc", "2g", 0, 0, 0.3513], ["Ru", "1d", 0.5, 0.5, 0.5], ["Al", "2h", 0.5, 0.5, 0.1766]], "relaxed_in": "r²SCAN", "starting_structure": "a calculated one from the Alexandria database"}, "ground_state": {"method": "r²SCAN", "program": "our DFT code", "energy_above_hull_meV_per_atom": 0, "magnetic_order": "none"}, "notes_on_the_results": {"notes": ["Within 1.5 eV of the Fermi level the density of states, per eV and atom and averaged over about 0.1 eV, is highest (1.42) at the upper end of that range. Within 1.5 eV of the Fermi level it is lowest (0.23) at +0.20 eV."]}, "run_times": {"this_property": ["Our DFT code, r²SCAN single point with density of states (6 atoms, 484 k-points, 2,800-point k-mesh for the density of states): 26 s on 4 vCPUs (Intel Xeon)."]}}